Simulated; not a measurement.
{"formula": "GdCrIrO6", "space_group": "P-31c", "property": "relaxed structure and formation energy", "method": {"name": "r²SCAN+U (U = 1 eV on Cr)", "program": "dft", "known_error": "On oxides and halides with a U in our tests, it missed measured formation enthalpies by 0.03 eV per atom and volumes by 1% on average. Its competing phases and elements may have used any of our builds. Put on one zero, their energies agreed within 0.13 meV per atom in nine of ten, but about one magnetic run in fifty ended in another state."}, "notes": ["A learned potential took the relaxation's first steps, and DFT finished it. No distortion of lower symmetry was looked for, except any that an order of spins or orbitals brings, so the crystal may be unstable against one.", "The values with spin–orbit coupling rest on a further run, with no atom moved and the spins started along c. All the others leave it out.", "The hull is built from a list of measured and predicted phases of these elements, in the same method. Most of those were relaxed by a learned potential and then loosely by DFT, which in a few left the potential's cell as it was.", "The energies of the metals with a U, and of O₂, F₂ and Cl₂, each have a shift that is fitted to measured formation enthalpies.", "Our list of phases has no other structure of this formula, so none was compared.", "The magnetic orders were compared without spin–orbit coupling, which is strong on Ir, and can change which is lowest.", "r²SCAN+U can choose the wrong magnetic order, or give one to a crystal that really has none."], "caution": "Some of these results are doubtful; see the notes after them.", "structure": {"cell": {"a": 5.102, "c": 9.819}, "sites": [["Gd", "2b", 0, 0, 0], ["Cr", "2c", "1/3", "2/3", 0.25], ["Ir", "2d", "2/3", "1/3", 0.25], ["O", "12i", 0.0022, 0.3654, 0.6419]], "relaxed_in": "r²SCAN+U (U = 1 eV on Cr)", "before_relaxation": {"source": "a calculated one from the Open Quantum Materials Database", "space_group": "P-31c", "cell": {"a": 5.142, "c": 9.719}, "sites": [["Gd", "2b", 0, 0, 0], ["Cr", "2c", "1/3", "2/3", 0.25], ["Ir", "2d", "2/3", "1/3", 0.25], ["O", "12i", 0.0076, 0.3634, 0.6394]]}}, "values": {"formation_energy_eV_per_atom": -2.136, "energy_above_hull_meV_per_atom": 51, "band_gap_eV": 0.16, "gap_is_direct": false, "least_direct_gap_eV": 0.26, "density_g_per_cm3": 7.46, "volume_Å3_per_atom": 12.3, "magnetic_order": "ferrimagnetic", "kind_of_order_is_decided_in_this_method": true, "net_moment_μB_per_formula_unit": 7.0, "formation_energy_with_spin_orbit_eV_per_atom": -2.146, "band_gap_with_spin_orbit_eV": 0.19, "dimensions_of_bonding": 3, "is_polar": false, "nearest_neighbours_Å": {"Ir–O": 1.94, "Cr–O": 1.95, "Gd–O": 2.32}, "neighbours": {"Gd": "6 O at 2.32 Å [GdO₆ octahedron]", "Cr": "6 O at 1.95 Å [CrO₆ octahedron, angles 81 to 93°]", "Ir": "6 O at 1.94 Å [IrO₆ octahedron, angles 82 to 93°]", "O": "1 Ir at 1.94 Å, 1 Cr at 1.95 Å (Ir–O–Cr 99°) and 1 Gd at 2.32 Å"}, "shortest_distances_of_other_pairs_Å": {"Cr–Ir": 2.95, "Gd–Cr": 3.83, "Gd–Ir": 3.83}, "lowest_mixture_of_other_formulas": [{"formula": "Gd2CrO6", "space_group": "C2/c", "share_of_atoms": 0.5, "formation_energy_eV_per_atom": -2.951, "structure_is_by_analogy": true}, {"formula": "CrIr2O6", "space_group": "P4_2/mnm", "share_of_atoms": 0.5, "formation_energy_eV_per_atom": -1.424, "structure_is_from": "our own calculations"}], "energy_above_that_mixture_meV_per_atom": 51}, "notes_on_the_results": {"notes": ["Through its 6 O, Gd shares corners with 6 Cr and 6 Ir. Through its 6 O, Cr shares edges with 3 Ir, and corners with 6 Gd. Through its 6 O, Ir shares edges with 3 Cr, and corners with 6 Gd.", "The formation energy is relative to ferromagnetic hcp Gd, Cr's fitted energy, fcc Ir and O₂'s fitted energy.", "Occupations of the d shells' natural orbitals, out of 1 for each spin, with U = 1 eV on Cr: Cr, majority 0.93, 0.92 × 2, 0.34 × 2 and minority 0.26 × 2, 0.11 × 2, 0.10.", "The electrons with a U may settle in several states, and this is the lowest that a search found in this cell.", "The band gap is indirect, from a point near k = (0.64, −0.29, 0.45) to Γ. Both edges of the gap belong to the majority spin. The least direct gap within one spin lies at Γ. Here k is in the reciprocal axes of the conventional cell.", "Spin–orbit coupling changes the gap by at most a third, and on average narrows the direct gaps by under a third of the least one, so the bands are taken not to be inverted by it.", "The crystal has moments on Ir, which has no U, and in our tests on such compounds so narrow a gap in r²SCAN+U was typically a seventh of HSE06's."]}, "run_times": {"relaxation_and_ground_state": ["The learned potential PET-OMat, first guess at the structure, which DFT may not use (18 atoms): 8 s on 4 vCPUs (AMD EPYC).", "r²SCAN+U single point, 18 runs (18 atoms, spin-polarised): from 15 s (32 k-points, light settings) to 60 s (150 k-points, light settings) on 4 vCPUs (Intel Xeon), summing to 11 min.", "r²SCAN+U single point, 18 runs (spin-polarised): from 6 s (18 atoms, 150 k-points, light settings) to 78 s (36 atoms, 96 k-points, light settings) on 16 vCPUs, summing to 8.5 min.", "r²SCAN+U search for the lowest filling of the orbitals, 2 runs (18 atoms, 12 k-points, spin-polarised, light settings): 34 to 65 s each on 4 vCPUs (Intel Xeon).", "r²SCAN+U relaxation, 5 runs (18 atoms, spin-polarised): from 13 s (108 k-points, 5 steps) to 37 s (108 k-points, 6 steps) on 16 vCPUs, summing to 1.9 min.", "r²SCAN+U single point with band energies, 4 runs (18 atoms, spin-polarised): from 10 s (75 k-points, bands at 18 k-points) to 21 s (256 k-points, bands at 15 k-points) on 16 vCPUs (Intel Xeon), summing to 68 s.", "r²SCAN+U+SOC single point with band energies, 2 runs (18 atoms, 75 k-points): 35 s (with a search for the band edges over many further k-points) and 42 s (bands at 18 k-points) on 16 vCPUs (Intel Xeon).", "Together these used 4.3 vCPU-hours."]}}